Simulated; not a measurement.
{"formula": "TaSe2", "space_group": "P6_3/mmc", "property": "band gap", "method": {"name": "HSE06, without phonons or spin–orbit coupling", "program": "dft", "known_error": "In our tests HSE06 left no gap in two magnets that are measured to have one of about 1 eV or more."}, "notes": ["The calculation keeps the crystal's symmetry, so it could miss a gap that needs orbitals or charges to order, or atoms to pair.", "Spin–orbit coupling, which is left out, can open a gap in a partly filled 4d or 5d shell.", "An atomic sphere holds only a third to three quarters of a 4d or 5d ion's spin.", "The remaining notes are on the crystal's structure and ground state.", "The magnetic orders were compared without spin–orbit coupling, which is strong on Ta, and can change which is lowest.", "r²SCAN+rVV10 can give a metal moments that are too large, or that the real one lacks, and can choose the wrong order."], "structure": {"cell": {"a": 3.47, "c": 25.371}, "sites": [["Ta", "2a", 0, 0, 0], ["Ta", "2b", 0, 0, 0.25], ["Se", "4f", "1/3", "2/3", 0.0646], ["Se", "4f", "1/3", "2/3", 0.6848]], "relaxed_in": "r²SCAN+rVV10", "starting_structure": "a calculated one from the Materials Project"}, "values": {"band_gap_eV": 0.0, "sizes_of_the_largest_moments_within_atomic_spheres_μB": {"Ta": 0.45}}, "measured": ["Measured on Se2Ta (phase not stated): band gap 0 eV (a metal, no gap).", "Measured on TaSe2 (2H, P63/mmc): band gap 0 eV (a metal, no gap)."], "ground_state": {"method": "r²SCAN+rVV10", "program": "dft", "energy_above_hull_meV_per_atom": 9, "band_gap_eV": 0.0, "band_gap_with_spin_orbit_eV": 0.0, "magnetic_order": "antiferromagnetic"}, "notes_on_the_results": {"notes": ["The remaining notes are on the crystal's structure and ground state.", "The crystal lies 9 meV per atom above another structure of this formula, a measured one (COD 2310532) in space group P6_3/mmc too but with its atoms arranged differently."]}, "run_times": {"this_property": ["HSE06 single point with band energies (48 atoms, 10 k-points, bands at 3 k-points, spin-polarised): 93 min on 32 vCPUs (AMD EPYC).", "PBEsol+U single point, 2 runs (48 atoms, 6 k-points, spin-polarised): 53 to 60 s each on 4 vCPUs (AMD EPYC).", "PBEsol+U search for the lowest filling of the orbitals (48 atoms, 6 k-points, spin-polarised, light settings): 17 min on 16 vCPUs (AMD EPYC).", "PBEsol+U single point, 6 runs (48 atoms, 6 k-points, spin-polarised): 38 s to 24 min each on 16 vCPUs (AMD EPYC), summing to 41 min.", "HSE06 single point with band energies, with its SCF unconverged, 2 runs (48 atoms, 10 k-points, bands at 3 k-points, spin-polarised): 12 to 18 min each on 32 vCPUs (AMD EPYC).", "Together these used 81 vCPU-hours."]}}